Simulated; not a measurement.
{"material": "amorphous SiO₂/largely crystalline HfO₂ with an oxide layer of 75% Tl and 25% Lu", "family": "dipole layers between amorphous silica and largely crystalline hafnia", "design": {"dopant": "Tl", "codopant": "Lu", "share": 25}, "added_cations_1e14_per_cm2": {"Lu": 1.81, "Tl": 5.44}, "method": "Learned potentials made this structure. NEP89 quenched the two films, and PET-MAD relaxed them, and then, with every mass set to 25 u, melted the middle of the stack at 5000 K, held it at 3200 K for 4.5 ps, cooled it to 1400 K in 9 ps and then to 100 K, and relaxed it. r²SCAN at 500 eV (PAW, Γ point, dipole correction) then relaxed it for up to 12 steps, towards 0.12 eV/Å. Atoms tagged 0 stayed where the potentials put them, and those tagged 2 moved as one body. The undoped stacks' and crystalline oxides' values were calculated beforehand in the DFT code, with the same PAW files. A threshold shift is the vacuum step of a blank, which is the same stack with a layer of HfO₂, less this stack's.", "check_against_measurements": "This method missed its check: for six elements, differences between mean shifts were 0.32 V off, where 0.25 was allowed and predicting no change gives 0.44. That supports a large change's direction, and not its size. The other quantities are unchecked. No measured shift was compared for Lu. No measured shift was compared for Tl.", "limits": "There is no silicon channel, gate metal or fixed charge, and the layer was put at the interface by hand. The potentials have no explicit long-range electrostatics. PET-MAD's energies favour large dipoles more than r²SCAN's do, so it probably exaggerates differences between layers. The slab's free faces can set its gap. The melt's height is fixed by an assumed volume for each oxide, which the added thickness mostly repeats.", "note": "This is one small glass. Its step scatters from glass to glass by 0.6 to 1.2 V, depending on the layer, so only the mean of many is a prediction. A state's shares are as the DFT code divides it among the atoms, and another division would give other shares.", "zero_of_the_shifts": "The blank only adds HfO₂ to HfO₂, which should shift nothing, yet its vacuum step lies 0.26 ± 0.05 V from that of the stack with no layer, for an unknown cause. So the zero of these shifts is unsure by about that much, and those from the blank were mostly more negative than the measured ones.", "threshold_shift_of_all_cells_V": {"mean": -0.872, "standard_error": 0.071, "cells": 125, "mean_from_the_stack_with_no_layer": -0.607}, "r2SCAN": {"vacuum_step_hafnia_less_silica_eV": 0.195, "slab_gap_eV": 3.238, "highest_filled_state_shares": {"Si": 0.02, "O": 0.61, "Hf": 0.02, "Lu": 0.01, "Tl": 0.34}, "lowest_empty_state_shares": {"Si": 0.04, "O": 0.36, "Hf": 0.0, "Lu": 0.0, "Tl": 0.6}, "threshold_shift_V": -0.816, "largest_force_left_eV_per_angstrom": 0.107, "dopants": {"Lu": {"effective_coordination_number": 5.35, "oxygen_bond_angstrom": 2.188, "share_of_its_oxygens_on_Si": 0.33, "share_of_its_oxygens_on_Hf": 0.67}, "Tl": {"effective_coordination_number": 4.83, "oxygen_bond_angstrom": 2.792, "share_of_its_oxygens_on_Si": 0.64, "share_of_its_oxygens_on_Hf": 0.57}}, "Si_O_Si_bridges": 41, "oxygens_on_one_Si": 14, "O_O_bonds": 0}, "structure_from_the_learned_potentials": {"cell_angstrom": [10.5, 10.5, 29.0], "elements": "Si O O Si Si O O O O Si O O O Si O Si O Si O O O O Si O Si Si Si Si O O Si O O O Si Si Si Si O O O O Si O O O Si O O O O O O O O Si O O O O O O O O O Si O Si O Si O Si O O O Hf O O Hf O Hf Hf Hf O O Hf Hf O Hf O O O Hf O Hf O O O O O Hf Hf O O Hf O Hf O O O O O O Hf Hf O O Hf O O O O O Hf O Hf O O O Hf O Hf O O O Hf Hf O O Hf O O O O Lu O O O O Tl Tl Tl Tl O Tl O Tl Lu", "tags": "01111010111010101101110001110011001101001000010100111111110111100010000121221121212121122221121111212221221111211112212212112222221221121211212111111111111111", "positions_angstrom": [[6.169, 8.598, 8.42], [0.77, 1.197, 13.677], [9.552, 3.056, 9.785], [9.828, 10.059, 10.793], [4.61, 6.319, 16.833], [3.147, 6.063, 6.661], [2.186, 4.777, 10.82], [7.966, 6.501, 5.918], [5.525, 8.057, 9.767], [7.739, 6.135, 11.772], [10.296, 10.291, 17.708], [3.481, 0.656, 8.081], [1.279, 6.366, 14.278], [1.668, 5.991, 7.351], [5.001, 8.805, 12.206], [1.436, 3.488, 6.052], [4.993, 2.939, 15.799], [1.681, 0.884, 12.37], [7.749, 8.847, 8.611], [3.441, 6.18, 15.684], [5.057, 1.071, 10.112], [0.785, 0.08, 11.256], [9.06, 3.06, 6.398], [9.16, 4.525, 7.042], [2.323, 1.757, 8.268], [8.495, 3.051, 11.09], [2.938, 3.354, 10.78], [2.111, 6.371, 10.516], [2.502, 4.258, 5.039], [5.231, 5.897, 5.261], [8.794, 7.849, 9.325], [8.233, 4.612, 11.545], [0.892, 1.212, 8.79], [1.892, 6.64, 8.831], [5.046, 7.541, 11.213], [2.431, 7.256, 15.001], [6.396, 6.218, 6.405], [3.991, 9.412, 13.349], [6.425, 4.864, 7.342], [9.197, 1.808, 7.431], [9.101, 2.16, 12.27], [5.918, 7.503, 7.26], [6.14, 3.351, 6.765], [2.119, 2.193, 6.716], [5.834, 2.175, 7.835], [2.866, 2.906, 9.217], [3.899, 4.96, 5.688], [4.739, 10.147, 14.545], [10.445, 3.09, 5.457], [4.702, 3.563, 6.016], [3.576, 6.924, 10.943], [2.952, 10.453, 12.655], [0.938, 7.005, 11.418], [7.029, 2.621, 10.553], [6.11, 6.415, 11.803], [5.618, 2.164, 11.218], [4.508, 3.414, 11.159], [9.121, 0.545, 9.718], [7.493, 2.953, 5.882], [2.155, 2.299, 11.714], [8.2, 7.074, 10.556], [10.07, 8.742, 9.797], [5.764, 1.727, 12.73], [9.209, 6.753, 8.249], [0.376, 6.528, 6.43], [5.028, 0.92, 8.499], [8.913, 9.762, 12.067], [9.854, 1.72, 8.913], [5.696, 10.062, 7.999], [9.309, 6.097, 6.8], [1.32, 4.409, 7.412], [5.066, 3.301, 17.355], [7.34, 10.148, 22.144], [9.365, 7.175, 15.811], [2.086, 2.412, 23.909], [5.59, 3.784, 22.434], [10.034, 2.555, 17.747], [4.221, 7.581, 17.747], [3.842, 6.368, 23.537], [9.01, 3.359, 20.305], [2.09, 3.782, 22.436], [3.835, 8.109, 19.662], [9.089, 9.034, 22.436], [5.652, 8.901, 20.352], [5.592, 5.222, 23.96], [6.166, 10.244, 18.637], [0.322, 2.996, 19.442], [7.338, 7.622, 21.952], [0.342, 6.369, 23.537], [0.337, 7.621, 21.952], [9.09, 7.664, 23.91], [0.523, 4.898, 18.926], [9.427, 0.38, 13.734], [5.591, 10.472, 23.959], [10.452, 7.295, 13.184], [4.399, 4.857, 17.708], [6.41, 0.47, 16.808], [7.881, 0.866, 19.02], [2.087, 7.662, 23.912], [9.183, 9.043, 20.377], [2.089, 9.033, 22.438], [7.341, 6.369, 23.536], [3.834, 7.621, 21.953], [6.563, 3.202, 17.959], [0.34, 1.12, 23.534], [0.34, 10.147, 22.146], [0.313, 9.799, 19.536], [8.545, 6.617, 13.076], [1.857, 8.31, 16.067], [8.215, 1.718, 14.804], [0.336, 2.371, 21.95], [3.951, 2.516, 18.268], [0.143, 9.024, 13.959], [10.395, 8.676, 16.361], [7.191, 7.382, 19.864], [9.09, 10.472, 23.96], [3.833, 2.371, 21.95], [7.152, 2.546, 19.824], [0.341, 4.898, 22.147], [2.09, 10.471, 23.96], [1.462, 1.119, 19.638], [5.587, 2.414, 23.905], [8.847, 6.307, 19.811], [3.921, 4.91, 19.775], [2.092, 5.221, 23.961], [3.84, 1.12, 23.535], [9.087, 2.414, 23.906], [3.84, 4.897, 22.146], [5.587, 7.663, 23.908], [9.09, 3.785, 22.434], [7.179, 8.527, 18.28], [7.34, 1.12, 23.533], [3.839, 10.147, 22.146], [0.374, 7.959, 18.441], [3.964, 10.157, 18.839], [5.589, 9.035, 22.435], [3.545, 1.462, 19.896], [7.335, 2.373, 21.949], [5.518, 3.786, 20.385], [0.341, 6.59, 19.844], [9.091, 5.222, 23.96], [2.038, 8.962, 20.335], [7.341, 4.9, 22.144], [2.59, 6.402, 19.864], [8.671, 1.104, 16.987], [5.347, 6.423, 19.861], [3.224, 8.063, 13.839], [5.586, 1.191, 20.057], [6.026, 6.136, 16.15], [7.07, 8.112, 15.164], [8.707, 5.205, 17.167], [2.894, 0.289, 16.465], [5.015, 4.794, 13.986], [2.408, 3.537, 20.284], [0.87, 9.284, 7.517], [9.096, 10.05, 15.539], [9.819, 3.702, 14.16], [6.037, 1.322, 14.82]]}, "structure_after_r2SCAN": {"cell_angstrom": [10.5, 10.5, 29.0], "elements": "Si O O Si Si O O O O Si O O O Si O Si O Si O O O O Si O Si Si Si Si O O Si O O O Si Si Si Si O O O O Si O O O Si O O O O O O O O Si O O O O O O O O O Si O Si O Si O Si O O O Hf O O Hf O Hf Hf Hf O O Hf Hf O Hf O O O Hf O Hf O O O O O Hf Hf O O Hf O Hf O O O O O O Hf Hf O O Hf O O O O O Hf O Hf O O O Hf O Hf O O O Hf Hf O O Hf O O O O Lu O O O O Tl Tl Tl Tl O Tl O Tl Lu", "tags": "01111010111010101101110001110011001101001000010100111111110111100010000121221121212121122221121111212221221111211112212212112222221221121211212111111111111111", "positions_angstrom": [[6.169, 8.598, 8.42], [0.856, 1.194, 13.673], [9.571, 3.078, 9.751], [9.787, 10.058, 10.804], [4.822, 6.238, 16.756], [3.147, 6.063, 6.661], [2.259, 4.754, 10.814], [7.966, 6.501, 5.918], [5.449, 8.008, 9.699], [7.671, 6.135, 11.732], [10.563, 10.222, 17.601], [3.481, 0.656, 8.081], [1.583, 6.269, 14.093], [1.668, 5.991, 7.351], [5.081, 8.879, 12.077], [1.436, 3.488, 6.052], [5.174, 2.885, 15.729], [1.729, 0.847, 12.346], [7.749, 8.847, 8.611], [3.617, 6.114, 15.652], [5.06, 1.055, 10.109], [0.749, 0.084, 11.273], [9.06, 3.06, 6.398], [9.16, 4.525, 7.042], [2.323, 1.757, 8.268], [8.513, 3.071, 11.053], [2.997, 3.335, 10.754], [2.05, 6.346, 10.57], [2.502, 4.258, 5.039], [5.231, 5.897, 5.261], [8.784, 7.842, 9.328], [8.161, 4.613, 11.486], [0.892, 1.212, 8.79], [1.892, 6.64, 8.831], [4.999, 7.547, 11.17], [2.647, 7.173, 14.882], [6.396, 6.218, 6.405], [4.107, 9.413, 13.277], [6.425, 4.864, 7.342], [9.197, 1.808, 7.431], [9.164, 2.209, 12.23], [5.918, 7.503, 7.26], [6.14, 3.351, 6.765], [2.119, 2.193, 6.716], [5.834, 2.175, 7.835], [2.898, 2.912, 9.186], [3.899, 4.96, 5.688], [4.842, 10.174, 14.463], [10.445, 3.09, 5.457], [4.702, 3.563, 6.016], [3.481, 7.014, 10.97], [2.968, 10.371, 12.62], [0.809, 6.847, 11.431], [7.077, 2.562, 10.493], [6.028, 6.393, 11.756], [5.669, 2.151, 11.183], [4.571, 3.405, 11.109], [9.12, 0.546, 9.709], [7.493, 2.953, 5.882], [2.239, 2.241, 11.67], [8.096, 7.058, 10.497], [10.047, 8.727, 9.843], [5.832, 1.746, 12.701], [9.209, 6.753, 8.249], [0.376, 6.528, 6.43], [5.028, 0.92, 8.499], [8.82, 9.827, 12.049], [9.854, 1.72, 8.913], [5.696, 10.062, 7.999], [9.309, 6.097, 6.8], [1.32, 4.409, 7.412], [5.267, 3.233, 17.286], [7.505, 10.019, 22.049], [9.776, 7.014, 15.41], [2.252, 2.283, 23.814], [5.756, 3.655, 22.339], [10.197, 2.472, 17.68], [4.448, 7.503, 17.676], [4.007, 6.238, 23.442], [9.178, 3.238, 20.212], [2.255, 3.653, 22.341], [4.004, 8.003, 19.576], [9.255, 8.905, 22.342], [5.829, 8.788, 20.251], [5.758, 5.093, 23.865], [6.333, 10.121, 18.542], [0.501, 2.902, 19.376], [7.504, 7.493, 21.857], [0.507, 6.24, 23.442], [0.502, 7.492, 21.857], [9.255, 7.534, 23.815], [0.677, 4.809, 18.863], [9.56, 0.257, 13.707], [5.757, 10.343, 23.864], [10.423, 7.126, 13.384], [4.625, 4.785, 17.636], [6.558, 0.371, 16.728], [8.051, 0.737, 18.933], [2.252, 7.533, 23.817], [9.373, 8.932, 20.276], [2.254, 8.904, 22.343], [7.507, 6.24, 23.441], [4.0, 7.492, 21.858], [6.774, 3.118, 17.871], [0.505, 0.99, 23.439], [0.505, 10.018, 22.051], [0.493, 9.716, 19.445], [8.449, 6.625, 13.034], [2.018, 8.258, 15.91], [8.395, 1.611, 14.786], [0.501, 2.241, 21.855], [4.152, 2.446, 18.194], [0.264, 8.969, 13.745], [10.597, 8.535, 16.322], [7.358, 7.263, 19.769], [9.255, 10.343, 23.865], [3.999, 2.241, 21.856], [7.323, 2.418, 19.742], [0.507, 4.769, 22.052], [2.256, 10.342, 23.866], [1.635, 1.017, 19.567], [5.753, 2.285, 23.81], [9.021, 6.211, 19.729], [4.096, 4.805, 19.695], [2.258, 5.092, 23.866], [4.006, 0.991, 23.44], [9.253, 2.285, 23.811], [4.006, 4.768, 22.051], [5.753, 7.534, 23.813], [9.256, 3.655, 22.339], [7.379, 8.417, 18.187], [7.506, 0.991, 23.438], [4.005, 10.017, 22.052], [0.48, 7.829, 18.293], [4.112, 10.055, 18.769], [5.755, 8.905, 22.34], [3.734, 1.368, 19.815], [7.501, 2.244, 21.854], [5.682, 3.654, 20.291], [0.517, 6.51, 19.765], [9.257, 5.093, 23.865], [2.16, 8.806, 20.219], [7.506, 4.77, 22.049], [2.76, 6.295, 19.736], [8.862, 0.982, 16.924], [5.514, 6.311, 19.789], [3.53, 7.994, 13.808], [5.759, 1.073, 19.965], [6.23, 6.076, 16.055], [7.092, 8.11, 15.054], [8.969, 5.01, 17.123], [2.985, 0.315, 16.389], [5.026, 4.691, 13.854], [2.573, 3.426, 20.19], [1.316, 9.145, 7.856], [9.26, 9.872, 15.499], [9.958, 3.611, 14.057], [6.204, 1.279, 14.764]]}, "run_times": ["melt and quench of 2 cells with the learned potential PET-MAD, 64 runs (158 atoms): 1,978 to 5,809 s each on 4 vCPUs (AMD EPYC, Intel Xeon).", "r²SCAN relaxation, 126 runs (158 atoms): 113 to 1,008 s each on 16 vCPUs (AMD EPYC, Intel Xeon).", "HSE06 single point, 3 runs (158 atoms): 393 to 486 s each on 16 vCPUs (AMD EPYC)."]}